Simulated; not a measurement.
{"title": "H₂O replacing NH₂ on (*N)₃Si(NH₂), on amorphous Si₃N₄ with 4.3 NH₂ and 4.3 NH per nm², at site 1", "sort": "exchange of an end group", "process": "chemical etching, by neutral molecules or atoms in a vacuum, with no ions, light or solvent", "equation": "(*N)₃Si(NH₂) + H₂O(g) → (*N)₃Si(OH) + NH₃(g)", "notation": "A star marks an atom that is bound to the rest of the solid, a dot a dangling bond, and (g) one molecule or atom in the gas.", "surface": "amorphous Si₃N₄ with 4.3 NH₂ and 4.3 NH per nm². The values are those of this slab's site 1 alone, and a glass's other sites can differ widely, even with the same formula.", "molecules": ["H₂O, water"], "series": [{"series": "A molecule breaks one of a surface atom's bonds (the proton's relay: none; the surface: amorphous Si₃N₄ with 4.3 NH₂ and 4.3 NH per nm²; the site: 1; the bond: to NH₂; the atom's end groups: (NH₂); the atom's bonds to the solid: 3)", "what_changes": "the etchant", "here": "H₂O"}, {"series": "A molecule breaks one of a surface atom's bonds (the etchant: H₂O; the proton's relay: none; the atom's end groups: (NH₂); the atom's bonds to the solid: 3; the kind of bond: an end group's)", "what_changes": "the surface and its site", "here": "amorphous Si₃N₄ with 4.3 NH₂ and 4.3 NH per nm²; site 1; (*N)₃Si(NH₂); bond to NH₂"}], "method": {"slab": "The slab was cut from a glass that learned NEP potentials quenched from the melt, and that r²SCAN+rVV10 relaxed to zero stress. Its lower part is held, and the cut bonds there are capped with H. The learned PET-MAD-S 1.6 annealed both the glass and the slab's top, and r²SCAN+rVV10 then chose among several forms. For this record DFT relaxed all but the 39 held atoms of the slab's 105 (Si₃₁N₄₆H₂₈), in a periodic cell of 10.73 by 10.87 Å at 87° (1.16 nm²) that is 22.5 Å high. The cell's sides and the held atoms' places were set beforehand, with our DFT code, another plane-wave PAW code.", "dft": "Plane-wave PAW DFT in VASP 6.6.1, with a cutoff of 500 eV, the Γ point alone, Gaussian smearing of 0.01 eV and a dipole correction. Each gas is one molecule in a box, at the same cutoff. The PAW datasets are VASP's H_GW, N_GW_new, O_GW_new and Si, whose projectors are applied in real space on slabs. Structures were converged on r²SCAN+rVV10's own forces, to 0.03 eV/Å unless a doubt says otherwise, by our optimiser, in which a learned potential only chooses the next point. Each energy is then a single point from a fresh start, with its total moment held at a whole number. Where a closed shell on a slab had orbitals that polarise easily, or a narrow gap, a start with opposed moments was tried too, and a triplet if that won, if the gap was narrow or, in r²SCAN+rVV10, if one atom had filled and empty levels close together. A molecule with a small gap was tried at other total moments. Other methods began from r²SCAN+rVV10's moments, and on a slab kept an open shell's total. The lowest state is given, and that search can miss a lower one. The values in HSE06-D3(BJ), rev-vdW-DF2 and RPBE are such single points on r²SCAN+rVV10's structures, and not those methods' own minima or saddles. RPBE has no dispersion term, so can put a state that dispersion binds, as it does a large adsorbed molecule, far too high. Short launches in RPBE start each run, seed its spins, and print the charges of r²SCAN+rVV10's orbitals, which they then hold still. Their energies and forces, of which VASP can warn, aren't used. HSE06's exact exchange is on VASP's coarser grid (PRECFOCK = Fast), which by an estimate puts about 1% of such cases off by 0.02 to 0.05 eV, or over 10% of a small value.", "search": "Paths were searched with the potential PET-MAD (PET-MAD-S 1.6, learned from r²SCAN without spin), with D3(BJ) added. From 1 choice of reacting atoms it relaxed 179 poses with the bonds half made, tried to climb from 26 of them to saddles, and drove the bonds from 16 other starts, and found 42 paths, repeats included. 4 of the lowest paths were then tried in DFT. The record gives one that runs downhill from the gas if there is one, and otherwise the lowest, preferring those without side reactions. Each saddle has a negative curvature in DFT, and was followed down on both sides. A lower path, or another reaction altogether, may exist. Any barrier between the gas and the path's start wasn't searched for in DFT. Beside those counts, a second search from 40 new starts, with another learned potential, offered DFT one further path. The lowest product was also sought by a second search, from new starts.", "zero_point_terms": "They are harmonic, from the vibrations of 10 atoms at and around the reacting bonds, with all the others held. DFT's are from central differences of 0.03 Å, which soften the turning of an X–H, so that a free H₂'s or HF's reads up to about 200i cm⁻¹. "}, "known_errors": ["Where 17 saddles from the same search were set against experiments, mostly for small molecules on silicon and metals, r²SCAN+rVV10's energy from the gas was off by 0.38 eV on average (70% of their mean size), and too low in 16. Against seven measured activation energies of eliminations from silanes, halodisilanes and germanes in the gas, r²SCAN+rVV10 with zero-point terms was off by 0.18 eV on average (8%), and missed our mark on the changes between like reactions (0.28 eV off, or about 100% of their mean size). On those molecules ωB97M-V (7%) and CCSD(T) (5%) met our marks. The highest step of one atom's removal didn't predict the measured activation energies of eight whole etches of Si and SiO₂, and missed our mark. Three of those, all by halogens or their atoms, had a stage for which no path to a stable product was found, and the other five were off by 0.8 eV on average (about 80%). These checks, and any counts of repeated searches, are from calculations in our DFT code, another code. The quickest 26 of 28 steps that were searched afresh in both codes had the same sort of outcome, though in one a search found only a part of the path. Their r²SCAN+rVV10 barriers and other energies differed by a mean 0.018 eV (under 2%), and by at most 0.05 eV but for two reaction energies (0.13 and 0.28 eV), whose searches probably found different products. The other 2 weren't compared.", "In a random 44 steps with a whole barrier, a harder search from another seed moved that by a mean 0.04 eV (3%), and lowered no highest saddle by over 0.05 eV, but in two it found only a barrier 0.3 or 0.5 eV (5 or 48%) higher. Of eight with a partial or stray path, it lowered one by 1.05 eV (75% of those barriers' mean). Of 11 with no barrier, it gave a saddle in one. ", "Energies are electronic ones, extrapolated to no smearing, with no zero-point, thermal or entropy terms and no spin–orbit coupling. They hold for this slab and coverage, and the slab's size wasn't varied for this case."], "doubts": ["This is one patch of 1.2 nm² of one glass, whose sites differ from each other and from other patches'. Its top has tetrahedra that share an edge, which may be unusually reactive."], "reacting_bonds": {"mechanism_searched": "The reacting Si atom gains OH, and the N atom from which it parts gains H.", "site_and_mechanism": "directly", "bonds_to_form": ["Si71–O106", "N103–H107"], "bonds_to_break": ["O106–H107", "Si71–N103"]}, "outcome": "Two saddles were found on the path.", "values": [{"quantity": "barrier", "definition": "The energy of saddle 1 less that of the path's start. It's the path's largest rise from a minimum to a later saddle.", "eV": {"r²SCAN+rVV10": 1.38, "HSE06-D3(BJ)": 1.46, "rev-vdW-DF2": 1.28, "RPBE": 1.42}, "agreement": "The slab's 3 methods with dispersion span 0.18 eV, or 13% of r²SCAN+rVV10's value.", "zero_point_term_to_add_eV": {"r²SCAN+rVV10": -0.09}}, {"quantity": "saddle's energy from the gas", "definition": "The energy of saddle 1 less that of the reactants apart. It's negative where the saddle lies below the gas's level.", "eV": {"r²SCAN+rVV10": 0.61, "HSE06-D3(BJ)": 0.69, "rev-vdW-DF2": 0.56, "RPBE": 1.13}, "agreement": "The slab's 3 methods with dispersion agree on the sign, and span 0.13 eV, or 21% of r²SCAN+rVV10's value. RPBE, without dispersion, has the same sign as r²SCAN+rVV10.", "zero_point_term_to_add_eV": {"r²SCAN+rVV10": 0.02}}, {"quantity": "reverse barrier", "definition": "The energy of saddle 1 less that of the path's end. It's the largest such rise on the way back from the path's end.", "eV": {"r²SCAN+rVV10": 1.51, "HSE06-D3(BJ)": 1.53, "rev-vdW-DF2": 1.4, "RPBE": 1.69}, "agreement": "The slab's 3 methods with dispersion span 0.13 eV, or 9% of r²SCAN+rVV10's value.", "zero_point_term_to_add_eV": {"r²SCAN+rVV10": -0.06}}, {"quantity": "adsorption energy", "definition": "The energy of the path's start less that of the reactants apart. It's negative where the gas binds, before it reacts. Only places near the reacting sites were searched.", "eV": {"r²SCAN+rVV10": -0.77, "HSE06-D3(BJ)": -0.77, "rev-vdW-DF2": -0.72, "RPBE": -0.29}, "agreement": "The slab's 3 methods with dispersion agree on the sign, and span 0.05 eV, or 6% of r²SCAN+rVV10's value. RPBE, without dispersion, has the same sign as r²SCAN+rVV10.", "zero_point_term_to_add_eV": {"r²SCAN+rVV10": 0.11}}, {"quantity": "reaction energy", "definition": "The energy of the products apart less that of the reactants apart. It's negative where the step releases energy. The surface after was relaxed from this path's end, and may not be in its lowest form.", "eV": {"r²SCAN+rVV10": -0.56, "HSE06-D3(BJ)": -0.5, "rev-vdW-DF2": -0.53, "RPBE": -0.6}, "agreement": "The slab's 3 methods with dispersion agree on the sign, and span 0.06 eV, or 11% of r²SCAN+rVV10's value. RPBE, without dispersion, has the same sign as r²SCAN+rVV10.", "zero_point_term_to_add_eV": {"r²SCAN+rVV10": 0.01}}, {"quantity": "reaction energy before anything leaves", "definition": "The energy of the path's end less that of the reactants apart.", "eV": {"r²SCAN+rVV10": -0.9, "HSE06-D3(BJ)": -0.84, "rev-vdW-DF2": -0.83, "RPBE": -0.56}, "agreement": "The slab's 3 methods with dispersion agree on the sign, and span 0.07 eV, or 8% of r²SCAN+rVV10's value. RPBE, without dispersion, has the same sign as r²SCAN+rVV10.", "zero_point_term_to_add_eV": {"r²SCAN+rVV10": 0.08}}, {"quantity": "desorption energy of what leaves", "definition": "The energy of the products apart less that of the path's end. It includes the surface's relaxation afterwards, and no barrier to it was searched for.", "eV": {"r²SCAN+rVV10": 0.34, "HSE06-D3(BJ)": 0.34, "rev-vdW-DF2": 0.31, "RPBE": -0.04}, "agreement": "The slab's 3 methods with dispersion agree on the sign, and span 0.03 eV, or 9% of r²SCAN+rVV10's value. RPBE, without dispersion, has the opposite sign to r²SCAN+rVV10.", "zero_point_term_to_add_eV": {"r²SCAN+rVV10": -0.07}}], "rate_constants": {"about": "log₁₀ of rates in s⁻¹ over one saddle at one site, by harmonic transition-state theory. Each takes its method's energies, and r²SCAN+rVV10's quantum vibrations of the atoms that the zero-point terms cover, with those under 50 cm⁻¹ raised to that. The spread is that of the methods with dispersion. It isn't the whole error, since tunnelling, other paths, anharmonic motion and the other atoms' entropy are left out. None is given where a barrier is too low for the theory, or from a molecule that the method binds by under 3kT. They haven't been checked against measurements, and aren't rates of growth or etching.", "tables": [{"of": "From the gas over saddle 1. It's for a free site and an ideal gas at 1 Torr, and holds while adsorbed molecules mostly desorb again. None is given where they would mostly fill the site.", "rates": [{"celsius": 250, "log10_per_second": {"r²SCAN+rVV10": -4.3, "HSE06-D3(BJ)": -5.0, "rev-vdW-DF2": -3.8, "RPBE": -9.3}, "spread_in_decades": 1.2}, {"celsius": 600, "log10_per_second": {"r²SCAN+rVV10": -1.9, "HSE06-D3(BJ)": -2.4, "rev-vdW-DF2": -1.6, "RPBE": -4.9}, "spread_in_decades": 0.8}]}, {"of": "From the path's start over saddle 1. The molecule can desorb instead, so this doesn't rank gases by how readily they react.", "rates": [{"celsius": 25, "log10_per_second": {"r²SCAN+rVV10": -9.6, "HSE06-D3(BJ)": -10.9, "rev-vdW-DF2": -7.9, "RPBE": -10.3}, "spread_in_decades": 3.0}, {"celsius": 250, "log10_per_second": {"r²SCAN+rVV10": -0.3, "HSE06-D3(BJ)": -1.0, "rev-vdW-DF2": 0.7, "RPBE": -0.7}, "spread_in_decades": 1.7}, {"celsius": 600, "log10_per_second": {"r²SCAN+rVV10": 4.6, "HSE06-D3(BJ)": 4.2, "rev-vdW-DF2": 5.2, "RPBE": null}, "spread_in_decades": 1.0}]}, {"of": "Backwards from the path's end over saddle 1. The molecule can desorb instead, so this doesn't rank gases by how readily they react.", "rates": [{"celsius": 25, "log10_per_second": {"r²SCAN+rVV10": -13.1, "HSE06-D3(BJ)": -13.5, "rev-vdW-DF2": -11.2, "RPBE": null}, "spread_in_decades": 2.3}, {"celsius": 250, "log10_per_second": {"r²SCAN+rVV10": -2.9, "HSE06-D3(BJ)": -3.1, "rev-vdW-DF2": -1.8, "RPBE": null}, "spread_in_decades": 1.3}, {"celsius": 600, "log10_per_second": {"r²SCAN+rVV10": 2.4, "HSE06-D3(BJ)": 2.3, "rev-vdW-DF2": 3.1, "RPBE": null}, "spread_in_decades": 0.8}]}]}, "notes": ["A separate search over sites and conformers found no product of this equation alone that lies more than 0.05 eV below this path's."], "states": {"about": "All of these are r²SCAN+rVV10's, unless a key names another method. An atom's number is its place in the cell, and a bonded neighbour is any atom within about 1.3 times the sum of the covalent radii, which at a saddle can be a mere contact. Energies count from the surface before the step, with any arriving gas far away. An imaginary wavenumber is from DFT's curvature along a direction that the optimiser's model gave, so its size is roughly a lower limit. Stiff vibrations are the harmonic ones above 1300 cm⁻¹, of the atoms around the reacting bonds alone. A slab's gap and edges are those of the whole thin slab at its k-points, surface states and underside included, so they aren't the material's own. Where a molecule has no bound empty level, its LUMO is a state of its box. The dipole is the whole cell's, and is positive where its positive end is on top. Bader's charges are from VASP's smooth valence density, in basins that critic2 found, and in tests lay up to 0.23 e from those of our DFT code (about 6% of Si's, and 10% of H's). ", "in_order": [{"state": "the surface before the step", "is": "a minimum", "lengths_Å": {"Si71–N103": 1.73}, "stiff_vibrations_per_cm": [1571, 3478, 3558], "bonded_neighbours_Å": {"Si71": "N66 1.73, N103 1.73, N70 1.79, N58 1.79", "N103": "H105 1.01, H104 1.01, Si71 1.73"}, "bader_charges_e": {"Si71": 3.06, "N103": -1.62}, "gap_eV": {"r²SCAN+rVV10": 3.74, "HSE06-D3(BJ)": 4.34}, "band_edges_from_the_vacuum_eV": {"r²SCAN+rVV10": {"highest_filled": -4.52, "lowest_empty": -0.78}, "HSE06-D3(BJ)": {"highest_filled": -5.17, "lowest_empty": -0.83}}, "dipole_e_Å": 0.48}, {"state": "the arriving gas", "is": "a molecule of H₂O", "lengths_Å": {"O106–H107": 0.96}, "stiff_vibrations_per_cm": [1629, 3778, 3882], "bonded_neighbours_Å": {"O106": "H107 0.96, H108 0.96", "H107": "O106 0.96"}, "bader_charges_e": {"O106": -1.25, "H107": 0.62}, "homo_lumo_gap_eV": {"r²SCAN+rVV10": 7.19, "HSE06-D3(BJ)": 7.95}}, {"state": "the path's start", "is": "a minimum", "energy_eV": -0.77, "lengths_Å": {"Si71–O106": 3.7, "N103–H107": 1.97, "O106–H107": 0.98, "Si71–N103": 1.74}, "stiff_vibrations_per_cm": [1567, 1705, 3437, 3480, 3517, 3564], "bonded_neighbours_Å": {"Si71": "N103 1.74, N66 1.75, N70 1.78, N58 1.81", "N103": "H104 1.01, H105 1.01, Si71 1.74", "O106": "H108 0.98, H107 0.98", "H107": "O106 0.98"}, "bader_charges_e": {"Si71": 3.06, "N103": -1.64, "O106": -1.31, "H107": 0.62, "sum over the atoms from the gas": -0.06}, "gap_eV": {"r²SCAN+rVV10": 3.81, "HSE06-D3(BJ)": 4.48}, "dipole_e_Å": 0.25}, {"state": "saddle 1", "is": "a saddle", "energy_eV": 0.61, "lengths_Å": {"Si71–O106": 1.94, "N103–H107": 1.29, "O106–H107": 1.2, "Si71–N103": 1.87}, "angles_deg": {"H107–O106–Si71": 78, "N103–Si71–O106": 73, "O106–H107–N103": 130, "Si71–N103–H107": 79}, "imaginary_wavenumber_per_cm": 1088, "stiff_vibrations_per_cm": [1481, 1569, 1863, 3204, 3374, 3531], "bonded_neighbours_Å": {"Si71": "N70 1.81, N58 1.85, N66 1.86, N103 1.87, O106 1.94", "N103": "H104 1.02, H105 1.02, H107 1.29, Si71 1.87", "O106": "H108 0.99, H107 1.20, Si71 1.94", "H107": "O106 1.20, N103 1.29"}, "bader_charges_e": {"Si71": 3.06, "N103": -1.58, "O106": -1.42, "H107": 0.58}, "gap_eV": {"r²SCAN+rVV10": 3.68, "HSE06-D3(BJ)": 4.29}, "dipole_e_Å": 0.47}, {"state": "intermediate 1", "is": "a minimum", "energy_eV": -0.26, "lengths_Å": {"Si71–O106": 1.67, "N103–H107": 1.01, "O106–H107": 2.44, "Si71–N103": 2.1}}, {"state": "saddle 2", "is": "a saddle", "energy_eV": -0.24, "lengths_Å": {"Si71–O106": 1.66, "N103–H107": 1.01, "O106–H107": 2.65, "Si71–N103": 2.38}, "angles_deg": {"H107–O106–Si71": 80, "N103–Si71–O106": 74, "O106–H107–N103": 70, "Si71–N103–H107": 109}, "stiff_vibrations_per_cm": [1621, 1633, 3440, 3587, 3597, 3766], "bonded_neighbours_Å": {"Si71": "O106 1.66, N66 1.76, N70 1.78, N58 1.93", "N103": "H104 1.01, H107 1.01, H105 1.01", "O106": "H108 0.96, Si71 1.66", "H107": "N103 1.01"}, "bader_charges_e": {"Si71": 3.08, "N103": -1.25, "O106": -1.45, "H107": 0.44}, "gap_eV": {"r²SCAN+rVV10": 3.58, "HSE06-D3(BJ)": 4.18}, "dipole_e_Å": 0.52}, {"state": "the path's end", "is": "a minimum", "energy_eV": -0.9, "lengths_Å": {"Si71–O106": 1.65, "N103–H107": 1.02, "O106–H107": 2.2, "Si71–N103": 3.78}, "stiff_vibrations_per_cm": [1634, 1665, 3416, 3530, 3571, 3792], "bonded_neighbours_Å": {"Si71": "O106 1.65, N66 1.73, N70 1.78, N58 1.79", "N103": "H105 1.01, H104 1.02, H107 1.02", "O106": "H108 0.96, Si71 1.65", "H107": "N103 1.02"}, "bader_charges_e": {"Si71": 3.1, "N103": -1.26, "O106": -1.44, "H107": 0.44}, "gap_eV": {"r²SCAN+rVV10": 3.79, "HSE06-D3(BJ)": 4.43}, "dipole_e_Å": 0.38}, {"state": "the surface after the step", "is": "a minimum", "lengths_Å": {"Si71–O106": 1.65}, "stiff_vibrations_per_cm": [3822], "bonded_neighbours_Å": {"Si71": "O106 1.65, N66 1.74, N70 1.78, N58 1.80", "O106": "H108 0.96, Si71 1.65"}, "bader_charges_e": {"Si71": 3.1, "O106": -1.45}, "gap_eV": {"r²SCAN+rVV10": 3.8, "HSE06-D3(BJ)": 4.43}, "band_edges_from_the_vacuum_eV": {"r²SCAN+rVV10": {"highest_filled": -4.66, "lowest_empty": -0.86}, "HSE06-D3(BJ)": {"highest_filled": -5.32, "lowest_empty": -0.88}}, "dipole_e_Å": 0.4}, {"state": "the leaving gas", "is": "a molecule of NH₃", "lengths_Å": {"N103–H107": 1.01}, "stiff_vibrations_per_cm": [1664, 1665, 3449, 3571, 3573], "bonded_neighbours_Å": {"N103": "H105 1.01, H104 1.01, H107 1.01", "H107": "N103 1.01"}, "bader_charges_e": {"N103": -1.23, "H107": 0.41}, "homo_lumo_gap_eV": {"r²SCAN+rVV10": 6.2, "HSE06-D3(BJ)": 6.75}}]}, "structures": {"about": "Positions in Å of the reacting groups and the atoms that hold them, with the vacuum along +z. The minima and saddles are r²SCAN+rVV10's. The slab is periodic in its plane, so two bonded atoms may be printed a cell apart.", "the path's start": "N58 -0.24 1.36 12.26; N66 2.22 2.70 12.57; N70 2.34 -0.03 13.32; Si71 1.28 1.39 13.24; N103 0.84 1.64 14.90; H104 1.53 1.23 15.52; H105 0.71 2.61 15.16; O106 -1.51 -0.08 15.19; H107 -0.80 0.59 15.20; H108 -1.03 -0.83 14.79", "saddle 1": "N58 -0.25 1.41 12.22; N66 2.16 2.65 12.55; N70 2.35 -0.06 13.36; Si71 1.18 1.31 13.39; N103 1.42 2.09 15.07; H104 2.40 1.97 15.32; H105 1.21 3.09 15.10; O106 -0.04 0.44 14.61; H107 0.60 1.14 15.34; H108 -0.01 -0.55 14.60", "saddle 2": "N58 -0.23 1.37 12.27; N66 2.19 2.70 12.58; N70 2.37 -0.07 13.33; Si71 1.34 1.38 13.38; N103 2.89 1.96 15.10; H104 3.80 2.11 14.68; H105 2.58 2.81 15.57; O106 0.47 1.43 14.79; H107 2.93 1.20 15.77; H108 -0.41 1.11 14.59", "the path's end": "N58 -0.23 1.35 12.25; N66 2.22 2.71 12.61; N70 2.35 -0.03 13.31; Si71 1.28 1.38 13.22; N103 3.29 3.42 15.70; H104 3.80 3.29 14.84; H105 3.92 3.26 16.48; O106 0.85 1.69 14.79; H107 2.58 2.69 15.71; H108 0.65 0.87 15.26"}, "run_times": ["search for the step's paths with the learned potential PET-MAD and D3(BJ) (108 atoms): 2,254 s on 16 vCPUs (Intel Xeon).", "starts for a second search with the learned potential PET-MAD and D3(BJ) (108 atoms): 391 s on 8 vCPUs (AMD EPYC).", "searches for saddles and their ends with a learned potential, and not DFT (108 atoms): 102 s on one shared H100.", "single points on a second search's paths with the learned potential PET-MAD and D3(BJ) (108 atoms): 109 s on 4 vCPUs (AMD EPYC).", "r²SCAN+rVV10 relaxation in VASP, with the learned potential PET-MAD choosing the steps, 10 runs (104 to 108 atoms): 167 to 446 s each on 32 vCPUs (AMD EPYC, Intel Xeon).", "r²SCAN+rVV10 single point in VASP, after a rough start in RPBE, 15 runs (104 to 108 atoms): 166 to 262 s each on 32 vCPUs (AMD EPYC, Intel Xeon).", "r²SCAN+rVV10 relaxation of a molecule in VASP, with the learned potential PET-MAD choosing the steps, 3 runs (3 to 4 atoms): 79 to 105 s each on 8 vCPUs (AMD EPYC, Intel Xeon).", "r²SCAN+rVV10 single point of a molecule in VASP, after a rough start in RPBE, 3 runs (3 to 4 atoms): 91 to 111 s each on 8 vCPUs (AMD EPYC, Intel Xeon).", "r²SCAN+rVV10 search for saddles and their ends in VASP, with the learned potential PET-MAD choosing the steps (108 atoms): 7,166 s on 32 vCPUs (AMD EPYC).", "search for the lowest product with the learned potential PET-MAD and D3(BJ) (108 atoms): 817 s on 16 vCPUs (AMD EPYC).", "first guesses at the step's saddles with the learned potential PET-MAD and D3(BJ) (108 atoms): 567 s on 16 vCPUs (AMD EPYC).", "relaxations with a learned potential, and not DFT (104 atoms): 26 s on one shared H100.", "checks of the proposed structures with the learned potential PET-MAD and D3(BJ) (108 atoms): 58 s on 8 vCPUs (AMD EPYC).", "rev-vdW-DF2 single point of a molecule in VASP, after a rough start in RPBE, 2 runs (3 to 4 atoms): 38 to 65 s each on 8 vCPUs (Intel Xeon).", "RPBE single point of a molecule in VASP, after a rough start in RPBE, 2 runs (3 to 4 atoms): 19 to 44 s each on 8 vCPUs (Intel Xeon).", "HSE06-D3(BJ) single point of a molecule in VASP, after a rough start in RPBE, 2 runs (3 to 4 atoms): 25 to 56 s each on 8 vCPUs (Intel Xeon).", "rev-vdW-DF2 single point in VASP, after a rough start in RPBE, 6 runs (104 to 108 atoms): 121 to 177 s each on 16 vCPUs (AMD EPYC, Intel Xeon).", "RPBE single point in VASP, after a rough start in RPBE, 6 runs (104 to 108 atoms): 104 to 136 s each on 16 vCPUs (AMD EPYC).", "HSE06-D3(BJ) single point in VASP, after a rough start in RPBE, 6 runs (104 to 108 atoms): 122 to 170 s each on 32 vCPUs (AMD EPYC, Intel Xeon).", "r²SCAN+rVV10 force constants by finite differences in VASP, 6 runs (104 to 108 atoms): 1,797 to 3,526 s each on 32 vCPUs (AMD EPYC, Intel Xeon).", "r²SCAN+rVV10 force constants by finite differences in VASP, 2 runs (3 to 4 atoms): 425 to 828 s each on 8 vCPUs (Intel Xeon)."]}